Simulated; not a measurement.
{"formula": "Zr3InN", "space_group": "C2/m", "property": "electric field gradients and quadrupole couplings", "method": {"name": "r²SCAN", "program": "dft", "known_error": "In our tests on 74 crystals, 83 quadrupole couplings of various elements lay typically 10% from the measured ones, and within 25% four times in five, though small ones can be far off."}, "notes": ["The gradients are for atoms at rest. Vzz is the tensor's principal value of largest size. A coupling is the size of eQVzz/h, for the isotope's tabulated quadrupole moment Q (Stone, IAEA, INDC(NDS)-0833, 2021). A site's number counts its element's sites in the structure's order.", "Spin–orbit coupling is left out, which can move the gradients at and beside In. In our tests it moved some heavy elements' by next to nothing, and Bi's in Bi₂Se₃ by over half."], "caution": "Some of these results are doubtful; see the notes after them.", "structure": {"cell": {"a": 10.627, "b": 4.539, "c": 8.462, "beta": 113.84}, "sites": [["Zr", "4i", 0.1089, 0, 0.1916], ["Zr", "4i", 0.1368, 0, 0.6713], ["Zr", "4i", 0.3541, 0, 0.056], ["In", "4i", 0.3969, 0, 0.5763], ["N", "4i", 0.1211, 0, 0.9299]], "relaxed_in": "r²SCAN", "starting_structure": "a calculated one from the Alexandria database"}, "values": {"sites": {"Zr1": {"Vzz_1e21_V_per_m2": -7.68, "asymmetry": 0.92, "isotope": "91Zr", "quadrupole_coupling_size_MHz": 32.7, "highest_NQR_line_MHz": 8.76}, "Zr2": {"Vzz_1e21_V_per_m2": -6.78, "asymmetry": 0.32, "isotope": "91Zr", "quadrupole_coupling_size_MHz": 28.9, "highest_NQR_line_MHz": 8.49}, "Zr3": {"Vzz_1e21_V_per_m2": -7.21, "asymmetry": 0.87, "isotope": "91Zr", "quadrupole_coupling_size_MHz": 30.7, "highest_NQR_line_MHz": 8.28}, "In": {"Vzz_1e21_V_per_m2": -11.3, "asymmetry": 0.94, "Vzz_axis": "along b", "isotope": "115In", "quadrupole_coupling_size_MHz": 211, "highest_NQR_line_MHz": 32.6}, "N": {"Vzz_1e21_V_per_m2": 0.25, "asymmetry": 0.12, "isotope": "14N", "quadrupole_coupling_size_MHz": 0.124, "highest_NQR_line_MHz": 0.097}}}, "ground_state": {"method": "r²SCAN", "program": "dft", "energy_above_hull_meV_per_atom": 66, "magnetic_order": "none"}, "notes_on_the_results": {"notes": ["By Löwdin's projections, In's p orbital along the axis of Vzz holds 0.94 electrons, and the two across it 0.82 each on average. These counts move charge from anions to cations, so they compare only between sites with like neighbours, and to about 0.03 electron. In our tests an imbalance of under 0.2 electron followed the gradient poorly.", "At Zr1, Zr2, Zr3 and N, a coarser mesh of k-points may change the gradient by up to a quarter, or by 0.04 × 10²¹ V/m² where it is small.", "Where the asymmetry is near 1, Vzz's sign and axis say little.", "The remaining notes are on the crystal's structure and ground state.", "The crystal lies 66 meV per atom above another structure of this formula, one built by analogy with a form of Zr₃AlN, in space group Cmcm."]}, "run_times": {"this_property": ["r²SCAN single point with electric field gradients, 2 runs (10 atoms): 17 s (960 k-points) and 28 s (2,160 k-points) on 16 vCPUs (Intel Xeon).", "r²SCAN single point (10 atoms, 480 k-points): 21 s on 16 vCPUs (Intel Xeon).", "Together these used 18 vCPU-minutes."]}}